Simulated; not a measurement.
{"material": "amorphous SiO₂/largely crystalline HfO₂ with an oxide layer of 75% Ho and 25% Ce", "family": "dipole layers between amorphous silica and largely crystalline hafnia", "design": {"dopant": "Ho", "codopant": "Ce", "share": 25}, "added_cations_1e14_per_cm2": {"Ce": 1.81, "Ho": 5.44}, "method": "Learned potentials made this structure. NEP89 quenched the two films, and PET-MAD relaxed them, and then, with every mass set to 25 u, melted the middle of the stack at 5000 K, held it at 3200 K for 4.5 ps, cooled it to 1400 K in 9 ps and then to 100 K, and relaxed it. r²SCAN in our DFT code at 500 eV (PAW, Γ point, dipole correction) then relaxed it for up to 12 steps, towards 0.12 eV/Å. Atoms tagged 0 stayed where the potentials put them, and those tagged 2 moved as one body. The undoped stacks' and crystalline oxides' values were calculated beforehand in our DFT code, with the same PAW files. A threshold shift is the vacuum step of a blank, which is the same stack with a layer of HfO₂, less this stack's. The learned potential is poor for open 4f shells, so it melted Y in place of Ho, and only the DFT relaxation tells the two apart. There Ho is trivalent, with its 4f electrons held in the core, so their levels are left out of the gap.", "check_against_measurements": "This method missed its check: for six elements, differences between mean shifts were 0.32 V off, where 0.25 was allowed and predicting no change gives 0.44. That supports a large change's direction, and not its size. The other quantities are unchecked. No measured shift was compared for Ce. No measured shift was compared for Ho.", "limits": "There is no silicon channel, gate metal or fixed charge, and the layer was put at the interface by hand. The potentials have no explicit long-range electrostatics. PET-MAD's energies favour large dipoles more than r²SCAN's do, so it probably exaggerates differences between layers. The slab's free faces can set its gap. The melt's height is fixed by an assumed volume for each oxide, which the added thickness mostly repeats.", "note": "This is one small glass. Its step scatters from glass to glass by 0.6 to 1.2 V, depending on the layer, so only the mean of many is a prediction. A state's shares are as our DFT code divides it among the atoms, and another division would give other shares.", "caution": "Some of these results are doubtful; see the notes after them.", "zero_of_the_shifts": "The blank only adds HfO₂ to HfO₂, which should shift nothing, yet its vacuum step lies 0.26 ± 0.05 V from that of the stack with no layer, for an unknown cause. So the zero of these shifts is unsure by about that much, and those from the blank were mostly more negative than the measured ones.", "threshold_shift_of_all_cells_V": {"mean": -0.411, "standard_error": 0.067, "cells": 126, "mean_from_the_stack_with_no_layer": -0.133}, "r2SCAN": {"vacuum_step_hafnia_less_silica_eV": -1.527, "slab_gap_eV": 1.824, "highest_filled_state_shares": {"O": 0.95, "Si": 0.0, "Hf": 0.05, "Ho": 0.0, "Ce": 0.0}, "lowest_empty_state_shares": {"O": 0.05, "Si": 0.0, "Hf": 0.0, "Ho": 0.0, "Ce": 0.95}, "threshold_shift_V": -0.065, "largest_force_left_eV_per_angstrom": 0.116, "dopants": {"Ce": {"effective_coordination_number": 4.77, "oxygen_bond_angstrom": 2.215, "share_of_its_oxygens_on_Si": 0.3, "share_of_its_oxygens_on_Hf": 0.6}, "Ho": {"effective_coordination_number": 5.23, "oxygen_bond_angstrom": 2.265, "share_of_its_oxygens_on_Si": 0.46, "share_of_its_oxygens_on_Hf": 0.54}}, "Si_O_Si_bridges": 42, "oxygens_on_one_Si": 12, "O_O_bonds": 0}, "structure_from_the_learned_potentials": {"cell_angstrom": [10.5, 10.5, 29.0], "elements": "O O O Si O Si O Si O O O Si Si O Si O Si O O Si O O O Si Si O O O Si Si O Si O Si O Si O Si O Si O O Si O Si O O O O Si O O O O O O O O O O Si O Si O Si O O O O O Si O O O O O Hf O Hf Hf Hf Hf O O O O Hf O O Hf O O Hf O O Hf O O Hf O O O Hf O O O O Hf O Hf Hf O O O Hf O Hf O Hf O Hf O O Hf O O O O O O O O O O Hf Hf O Hf O Hf O O Hf O Ho O O Ce Ho Ce O O O O O O Ho O Ho O Ho O Ho O O", "tags": "000101100101110000010110110111000110101010011011010010101100001101010001111121112211212122222212221121112121221222111212111222212112112122122112111111111111111111111", "positions_angstrom": [[5.747, 2.725, 7.546], [1.735, 3.892, 5.578], [0.318, 4.396, 7.724], [6.333, 3.015, 9.054], [6.294, 5.914, 7.406], [5.024, 3.591, 11.651], [1.821, 3.823, 9.91], [0.259, 4.372, 6.097], [9.318, 0.576, 5.316], [8.188, 5.935, 13.278], [5.131, 6.697, 5.311], [0.27, 8.542, 11.682], [0.779, 4.901, 9.205], [3.524, 2.871, 11.793], [8.843, 1.992, 5.976], [10.344, 5.91, 5.694], [7.461, 5.685, 8.508], [9.013, 8.357, 5.956], [1.593, 8.544, 7.68], [7.189, 1.521, 11.522], [6.5, 4.325, 5.356], [4.676, 6.77, 11.175], [0.071, 10.086, 12.158], [5.953, 2.95, 5.957], [1.621, 7.92, 9.155], [6.307, 2.737, 12.193], [3.918, 0.04, 8.543], [10.111, 5.105, 10.303], [8.055, 7.552, 13.001], [4.249, 8.954, 8.904], [9.634, 3.344, 5.486], [9.035, 6.769, 6.158], [1.346, 0.962, 8.348], [1.946, 3.218, 11.41], [7.406, 5.898, 16.108], [6.416, 5.857, 5.777], [0.422, 8.501, 10.072], [2.049, 9.017, 6.198], [6.94, 1.754, 9.895], [10.226, 0.905, 8.379], [5.621, 8.781, 9.75], [4.352, 7.884, 7.649], [3.193, 3.701, 6.306], [1.574, 6.315, 9.043], [6.003, 7.459, 10.662], [0.735, 9.336, 5.34], [2.991, 8.468, 9.82], [7.075, 6.518, 9.854], [9.304, 1.963, 7.545], [7.753, 1.965, 15.757], [8.743, 6.346, 7.731], [9.842, 10.011, 7.652], [1.494, 4.243, 12.589], [4.4, 3.028, 5.393], [6.629, 0.171, 12.119], [3.531, 5.275, 6.787], [5.231, 3.75, 10.04], [4.985, 4.717, 12.834], [7.236, 1.981, 5.641], [2.794, 10.474, 6.305], [9.833, 9.723, 6.052], [7.792, 6.409, 5.203], [10.163, 1.017, 11.448], [4.629, 9.592, 16.14], [3.943, 6.858, 6.413], [9.792, 0.823, 9.902], [7.516, 4.09, 8.826], [9.367, 7.746, 12.02], [2.828, 7.73, 5.6], [3.059, 2.506, 7.428], [2.815, 0.906, 7.658], [8.781, 1.69, 11.998], [0.522, 1.91, 18.539], [2.321, 0.357, 19.937], [4.078, 1.49, 17.75], [7.469, 4.311, 18.799], [0.376, 5.623, 23.367], [1.304, 7.487, 12.365], [0.365, 3.893, 19.375], [0.35, 0.369, 19.746], [2.127, 8.287, 22.262], [7.375, 5.624, 23.367], [2.221, 3.154, 20.117], [1.756, 5.68, 18.977], [7.376, 6.876, 21.783], [7.014, 9.294, 17.389], [9.125, 8.287, 22.265], [0.222, 9.249, 18.528], [7.374, 4.152, 21.979], [5.622, 3.036, 22.269], [0.374, 9.402, 21.979], [9.124, 4.476, 23.794], [7.377, 0.371, 23.373], [7.373, 1.625, 21.791], [9.636, 5.604, 19.561], [0.375, 0.37, 23.373], [5.63, 9.724, 23.794], [2.125, 4.474, 23.797], [3.667, 1.777, 19.67], [8.672, 0.383, 19.602], [7.378, 9.405, 21.976], [5.813, 8.07, 20.149], [8.693, 5.451, 17.592], [3.85, 6.986, 17.642], [5.62, 1.668, 23.746], [3.805, 9.272, 13.597], [2.123, 6.916, 23.735], [0.253, 7.334, 19.451], [5.625, 6.919, 23.737], [3.874, 5.623, 23.365], [7.375, 9.201, 19.381], [3.872, 4.15, 21.977], [9.123, 9.722, 23.797], [9.127, 1.666, 23.746], [5.711, 0.492, 17.209], [10.12, 4.036, 17.472], [6.525, 5.035, 14.492], [2.122, 1.664, 23.748], [6.888, 5.867, 19.983], [5.622, 4.478, 23.791], [2.87, 9.978, 15.23], [5.582, 2.718, 20.183], [9.245, 1.318, 15.726], [2.123, 3.033, 22.272], [0.375, 6.875, 21.782], [3.875, 6.876, 21.782], [2.128, 9.721, 23.792], [1.184, 0.127, 16.351], [9.128, 6.917, 23.739], [9.218, 2.972, 20.207], [2.087, 7.985, 20.165], [0.375, 1.623, 21.79], [6.099, 0.369, 19.237], [7.256, 1.964, 17.383], [9.123, 3.036, 22.271], [7.419, 2.133, 19.49], [3.872, 1.624, 21.79], [5.628, 8.287, 22.263], [10.296, 6.935, 17.314], [3.877, 0.371, 23.372], [3.88, 9.403, 21.979], [7.686, 3.392, 15.024], [3.5, 6.608, 19.572], [0.375, 4.15, 21.98], [10.328, 5.631, 12.296], [8.067, 8.546, 14.263], [5.052, 5.414, 19.79], [3.319, 3.688, 14.457], [6.073, 9.638, 13.845], [0.74, 2.17, 16.315], [1.669, 8.297, 15.565], [6.585, 0.879, 15.272], [6.774, 7.96, 12.06], [0.989, 1.922, 11.598], [1.943, 3.955, 16.164], [9.061, 8.234, 20.218], [5.842, 7.466, 16.679], [2.713, 1.516, 14.832], [10.256, 9.033, 16.389], [5.032, 4.172, 15.482], [3.655, 7.112, 13.038], [5.564, 6.999, 14.52], [2.007, 6.242, 16.518], [2.805, 5.804, 14.551], [7.444, 6.994, 18.456]]}, "structure_after_r2SCAN": {"cell_angstrom": [10.5, 10.5, 29.0], "elements": "O O O Si O Si O Si O O O Si Si O Si O Si O O Si O O O Si Si O O O Si Si O Si O Si O Si O Si O Si O O Si O Si O O O O Si O O O O O O O O O O Si O Si O Si O O O O O Si O O O O O Hf O Hf Hf Hf Hf O O O O Hf O O Hf O O Hf O O Hf O O Hf O O O Hf O O O O Hf O Hf Hf O O O Hf O Hf O Hf O Hf O O Hf O O O O O O O O O O Hf Hf O Hf O Hf O O Hf O Ho O O Ce Ho Ce O O O O O O Ho O Ho O Ho O Ho O O", "tags": "000101100101110000010110110111000110101010011011010010101100001101010001111121112211212122222212221121112121221222111212111222212112112122122112111111111111111111111", "positions_angstrom": [[5.747, 2.725, 7.546], [1.735, 3.892, 5.578], [0.318, 4.396, 7.724], [6.309, 3.032, 9.039], [6.294, 5.914, 7.406], [4.848, 3.547, 11.548], [1.706, 3.793, 9.871], [0.259, 4.372, 6.097], [9.318, 0.576, 5.316], [8.054, 5.949, 13.157], [5.131, 6.697, 5.311], [0.153, 8.536, 11.589], [0.717, 4.922, 9.196], [3.371, 2.797, 11.694], [8.843, 1.992, 5.976], [10.344, 5.91, 5.694], [7.461, 5.685, 8.508], [9.013, 8.357, 5.956], [1.593, 8.544, 7.68], [7.021, 1.49, 11.493], [6.5, 4.325, 5.356], [4.648, 6.742, 11.034], [-0.017, 10.063, 12.146], [5.953, 2.95, 5.957], [1.589, 7.933, 9.153], [6.151, 2.748, 12.14], [3.918, 0.04, 8.543], [10.014, 5.139, 10.248], [7.941, 7.576, 12.935], [4.225, 8.956, 8.895], [9.634, 3.344, 5.486], [9.035, 6.769, 6.158], [1.346, 0.962, 8.348], [1.799, 3.184, 11.362], [6.943, 5.983, 15.738], [6.416, 5.857, 5.777], [0.35, 8.558, 9.991], [2.049, 9.017, 6.198], [6.882, 1.761, 9.871], [10.226, 0.905, 8.379], [5.614, 8.796, 9.702], [4.352, 7.884, 7.649], [3.193, 3.701, 6.306], [1.541, 6.324, 9.079], [5.974, 7.462, 10.588], [0.735, 9.336, 5.34], [2.962, 8.476, 9.822], [7.088, 6.527, 9.842], [9.304, 1.963, 7.545], [7.274, 1.852, 15.434], [8.743, 6.346, 7.731], [9.842, 10.011, 7.652], [1.35, 4.254, 12.498], [4.4, 3.028, 5.393], [6.377, 0.156, 12.014], [3.531, 5.275, 6.787], [5.14, 3.736, 9.962], [4.735, 4.722, 12.671], [7.236, 1.981, 5.641], [2.794, 10.474, 6.305], [9.833, 9.723, 6.052], [7.792, 6.409, 5.203], [10.02, 0.986, 11.437], [4.033, 9.595, 15.782], [3.943, 6.858, 6.413], [9.728, 0.807, 9.882], [7.516, 4.09, 8.826], [9.251, 7.768, 11.948], [2.828, 7.73, 5.6], [3.059, 2.506, 7.428], [2.815, 0.906, 7.658], [8.615, 1.598, 11.996], [-0.072, 1.952, 18.062], [1.694, 0.432, 19.48], [3.489, 1.58, 17.291], [6.895, 4.318, 18.369], [-0.258, 5.679, 22.911], [1.167, 7.418, 12.187], [-0.216, 3.94, 18.928], [-0.282, 0.422, 19.305], [1.492, 8.343, 21.806], [6.74, 5.68, 22.911], [1.614, 3.215, 19.659], [1.191, 5.792, 18.529], [6.742, 6.932, 21.327], [6.382, 9.287, 16.981], [8.491, 8.343, 21.809], [-0.39, 9.328, 18.084], [6.739, 4.208, 21.523], [4.988, 3.092, 21.813], [-0.26, 9.458, 21.523], [8.489, 4.532, 23.338], [6.742, 0.427, 22.917], [6.739, 1.681, 21.335], [9.075, 5.647, 19.136], [-0.259, 0.426, 22.917], [4.995, 9.78, 23.338], [1.491, 4.529, 23.34], [3.057, 1.826, 19.219], [8.041, 0.413, 19.179], [6.743, 9.46, 21.52], [5.094, 8.153, 19.691], [8.18, 5.511, 17.211], [3.264, 7.07, 17.206], [4.986, 1.724, 23.289], [3.431, 9.257, 13.229], [1.489, 6.972, 23.278], [-0.336, 7.418, 19.001], [4.99, 6.974, 23.281], [3.239, 5.679, 22.909], [6.733, 9.21, 18.969], [3.237, 4.206, 21.521], [8.489, 9.778, 23.341], [8.492, 1.722, 23.289], [5.099, 0.51, 16.817], [9.575, 4.094, 17.017], [6.27, 4.948, 14.201], [1.488, 1.719, 23.292], [6.263, 5.794, 19.562], [4.988, 4.534, 23.335], [2.346, 9.966, 14.78], [4.968, 2.776, 19.732], [8.702, 1.078, 15.428], [1.488, 3.089, 21.816], [-0.26, 6.931, 21.326], [3.241, 6.932, 21.325], [1.493, 9.777, 23.336], [0.667, 0.153, 15.899], [8.493, 6.972, 23.283], [8.633, 3.003, 19.753], [1.474, 8.083, 19.718], [-0.26, 1.679, 21.334], [5.459, 0.398, 18.826], [6.709, 1.93, 17.004], [8.489, 3.091, 21.814], [6.818, 2.157, 19.078], [3.238, 1.68, 21.334], [4.993, 8.343, 21.806], [9.703, 7.011, 16.898], [3.243, 0.426, 22.916], [3.245, 9.459, 21.522], [7.382, 3.315, 14.739], [2.94, 6.746, 19.143], [-0.259, 4.206, 21.524], [10.197, 5.662, 12.222], [7.97, 8.56, 14.202], [4.416, 5.453, 19.338], [3.018, 3.713, 14.376], [5.66, 9.529, 13.622], [0.216, 2.156, 15.886], [1.084, 8.318, 15.122], [6.033, 0.882, 14.903], [6.694, 8.009, 11.983], [0.814, 1.926, 11.608], [1.433, 3.994, 15.834], [8.447, 8.285, 19.764], [5.28, 7.432, 16.342], [2.248, 1.542, 14.485], [9.633, 9.11, 15.9], [4.803, 4.26, 15.306], [3.432, 7.067, 12.783], [5.225, 7.192, 14.171], [1.451, 6.33, 16.164], [2.559, 5.848, 14.379], [6.811, 6.988, 18.095]]}, "notes_on_the_results": {"known_limit": "Where our DFT code holds a lanthanide's 4f shell in the core, it uses pslibrary's PAW files with an added f projector. That projector was set by agreement with VASP, so a repeat in VASP isn't wholly independent. "}, "run_times": ["melt and quench of 2 cells with the learned potential PET-MAD, 64 runs (165 atoms): 2,097 to 5,542 s each on 4 vCPUs (AMD EPYC, Intel Xeon).", "r²SCAN relaxation in our DFT code, 128 runs (165 atoms): 341 to 6,477 s each on 16 vCPUs (AMD EPYC, Intel Xeon).", "HSE06 single point in our DFT code, 4 runs (165 atoms): 601 to 777 s each on 16 vCPUs (AMD EPYC)."]}